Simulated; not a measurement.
{"formula": "Na4CdZnSi4O12", "space_group": "C2", "property": "effective masses", "method": {"name": "r²SCAN without spin–orbit coupling or phonons, as the bare bands' conductivity masses, averaged over each edge's carriers at 300 K", "program": "The DFT code and BoltzTraP2 26.3.1", "known_error": "We have no test on bands as narrow as its holes', whose masses depend strongly on the functional, and whose real carriers often hop as small polarons, while in our tests the electrons' masses of 12 semiconductors were 8% off HSE06's."}, "notes": ["A carrier's mass is the harmonic mean over directions.", "The distance to the next band is the least at one k-point, among the states within 0.1 eV of the edge.", "Coordinates of k are in the reciprocal axes of the conventional cell.", "The remaining notes are on the crystal's structure and ground state.", "The gap in r²SCAN is typically 20 to 30% too narrow, by our tests."], "structure": {"cell": {"a": 7.101, "b": 7.519, "c": 11.408, "beta": 107.4}, "sites": [["Na", "4c", 0.1496, 0, 0.3537], ["Na", "4c", 0.1865, 0.7342, 0.8355], ["Cd", "2a", 0, 0.9658, 0], ["Zn", "2b", 0, 0.7149, 0.5], ["Si", "4c", 0.1296, 0.4409, 0.3346], ["Si", "4c", 0.2072, 0.2, 0.8268], ["O", "4c", 0.0199, 0.2721, 0.2457], ["O", "4c", 0.0308, 0.5837, 0.6522], ["O", "4c", 0.1287, 0.8447, 0.1781], ["O", "4c", 0.2254, 0.0224, 0.7435], ["O", "4c", 0.2184, 0.144, 0.964], ["O", "4c", 0.2342, 0.8622, 0.538]], "relaxed_in": "r²SCAN", "starting_structure": "a calculated one from the Materials Project"}, "values": {"electron_mass_mₑ": 0.54, "electron_masses_by_direction_mₑ": {"along b": 0.5, "at 3° from a": 0.53, "at 3° from the normal to the ab plane": 0.59}, "electron_density_of_states_mass_mₑ": 0.53, "effective_density_of_conduction_states_at_300_K_per_cm3": 9.7e+18, "conduction_bottom_at": "Γ", "distance_to_the_next_conduction_band_eV": 1.38, "hole_mass_mₑ": 6.5, "hole_masses_by_direction_mₑ": {"along a": 4.6, "along b": 5.0, "normal to the ab plane": 22}, "hole_density_of_states_mass_mₑ": 8.5, "effective_density_of_valence_states_at_300_K_per_cm3": 6.2e+20, "valence_top_at": "zone-boundary point k = (0, 1, 0.5)", "distance_to_the_next_valence_band_eV": 0.0}, "ground_state": {"method": "r²SCAN", "program": "dft", "energy_above_hull_meV_per_atom": 15, "magnetic_order": "none"}, "run_times": {"this_property": ["r²SCAN single point with band energies, 5 runs (22 atoms, 45 k-points): from 14 s (bands at 192 k-points) to 60 s (bands at 320 k-points) on 16 vCPUs, summing to 2.3 min.", "BoltzTraP2, band interpolation and Boltzmann transport (22 atoms, 7 bands, 498 irreducible k-points): 5 s on 4 vCPUs (AMD EPYC).", "Together these used 38 vCPU-minutes."]}}